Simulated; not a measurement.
{"formula": "ZnGaON", "space_group": "P3m1", "property": "spin–orbit splittings at the band edges", "method": {"name": "r²SCAN with spin–orbit coupling", "program": "dft", "known_error": "In our tests on 11 semiconductors with no atom heavier than tellurium, r²SCAN's split-off energies were typically 5% under the measured ones (in Carrier and Wei, arXiv:cond-mat/0403409), while its gaps are usually too narrow, and its spin splittings have had only one test against measurement (Sakano et al., arXiv:1205.3005)."}, "notes": ["The bands, and so the gap, were made self-consistent with spin–orbit coupling, with no atom moved.", "The remaining notes are on the crystal's structure and ground state.", "The gap of an oxide of Zn, Cd, In or tetravalent Sn in r²SCAN is often half the real one."], "structure": {"cell": {"a": 6.453, "c": 10.383}, "sites": [["Zn", "1a", 0, 0, 0], ["Zn", "1b", "1/3", "2/3", 0.2636], ["Zn", "3d", 0.495, 0.505, 0.5203], ["Zn", "3d", 0.8291, 0.1709, 0.7664], ["Ga", "1a", 0, 0, 0.5094], ["Ga", "1b", "1/3", "2/3", 0.7604], ["Ga", "3d", 0.5055, 0.4945, 0.0015], ["Ga", "3d", 0.8358, 0.1642, 0.2509], ["O", "1a", 0, 0, 0.8085], ["O", "1b", "1/3", "2/3", 0.0708], ["O", "3d", 0.5079, 0.4921, 0.3136], ["O", "3d", 0.8398, 0.1602, 0.5585], ["N", "1a", 0, 0, 0.3205], ["N", "1b", "1/3", "2/3", 0.5727], ["N", "3d", 0.4947, 0.5053, 0.8215], ["N", "3d", 0.83, 0.17, 0.0708]], "relaxed_in": "r²SCAN", "starting_structure": "a calculated one from the Open Quantum Materials Database"}, "values": {"r²SCAN_gap_without_the_coupling_eV": 0.06, "r²SCAN_gap_with_the_coupling_eV": 0.0}, "ground_state": {"method": "r²SCAN", "program": "dft", "energy_above_hull_meV_per_atom": 93, "magnetic_order": "none"}, "notes_on_the_results": {"notes": ["With the coupling any gap is under 0.05 eV in this functional, so there are no band edges to tell of.", "HSE06 with the coupling keeps a gap, of 0.95 eV.", "The remaining notes are on the crystal's structure and ground state.", "The crystal lies 93 meV per atom above another structure of this formula, one from our own calculations in space group P3m1 too but with its atoms arranged differently."]}, "run_times": {"this_property": ["r²SCAN+SOC single point with band energies (32 atoms, 100 k-points, with a search for the band edges over many further k-points): 96 s on 16 vCPUs (AMD EPYC)."]}}